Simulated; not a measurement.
{"formula": "Mg2InAl", "space_group": "Pmmm", "property": "relaxed structure and formation energy", "method": {"name": "r²SCAN", "program": "dft", "known_error": "On alloys and other crystals with few anions or none in our tests, it missed measured formation enthalpies by 0.05 eV per atom and volumes by 1.5% on average. Its competing phases and elements may have used any of our builds. Put on one zero, their energies agreed within 0.13 meV per atom in nine of ten, but about one magnetic run in fifty ended in another state."}, "notes": ["A learned potential took the relaxation's first steps, and DFT finished it. No distortion of lower symmetry was looked for, except any that an order of spins or orbitals brings, so the crystal may be unstable against one.", "The hull is built from a list of measured and predicted phases of these elements, in the same method. Most of those were relaxed by a learned potential and then loosely by DFT, which in a few left the potential's cell as it was.", "The states at the Fermi level are averaged over about 0.1 eV.", "The formation energy is relative to hcp Mg, tetragonal In and fcc Al.", "Our list of phases has no other structure of this formula, so none was compared."], "values": {"formation_energy_eV_per_atom": -0.048, "energy_above_hull_meV_per_atom": 49, "cohesive_energy_eV_per_atom": 2.4, "band_gap_eV": 0.0, "states_at_fermi_level_per_eV_per_atom": 0.36, "unenhanced_sommerfeld_coefficient_mJ_per_K2_per_mol_of_atoms": 0.85, "density_g_per_cm3": 3.81, "volume_Å3_per_atom": 20.73, "magnetic_order": "none", "dimensions_of_bonding": 3, "is_polar": false, "nearest_neighbours_Å": {"Mg–Mg": 2.97, "Mg–Al": 3.04, "In–Al": 3.1}, "neighbours": {"Mg": "4 Mg (1 at 2.97, 2 at 3.10 and 1 at 3.23 Å), 4 Al at 3.04 Å and 4 In at 3.11 Å [cuboctahedron]", "In": "2 Al at 3.10 Å, 2 In at 3.10 Å and 8 Mg at 3.11 Å [cuboctahedron]", "Al": "8 Mg at 3.04 Å, 2 In at 3.10 Å and 2 Al at 3.10 Å [cuboctahedron]"}, "lowest_mixture_of_other_formulas": [{"formula": "Mg2In", "space_group": "P-62m", "share_of_atoms": 0.75, "formation_energy_eV_per_atom": -0.13, "structure_is_from": "the Materials Project"}, {"formula": "Al", "share_of_atoms": 0.25}], "energy_above_that_mixture_meV_per_atom": 49}, "structure": {"cell": {"a": 3.105, "b": 4.307, "c": 6.202}, "sites": [["Mg", "2q", 0, 0, 0.2607], ["In", "1f", 0.5, 0.5, 0], ["Al", "1h", 0.5, 0.5, 0.5]], "relaxed_in": "r²SCAN", "before_relaxation": {"source": "a calculated one from the Alexandria database", "space_group": "Pmmm", "cell": {"a": 3.129, "b": 4.334, "c": 6.276}, "sites": [["Mg", "2q", 0, 0, 0.2617], ["In", "1f", 0.5, 0.5, 0], ["Al", "1h", 0.5, 0.5, 0.5]]}}, "notes_on_the_results": {"notes": ["No lower state came from starting with parallel or opposed spins."]}, "run_times": {"relaxation_and_ground_state": ["The learned potential PET-MAD, first guess at the structure, which DFT may not use (4 atoms): 8 s on 4 vCPUs (Intel Xeon).", "r²SCAN single point, 9 runs: from 9 s (4 atoms, 384 k-points, light settings) to 19 s (8 atoms, 192 k-points, spin-polarised, light settings) on 4 vCPUs (Intel Xeon), summing to 2.2 min.", "r²SCAN relaxation (4 atoms, 490 k-points, 5 steps): 14 s on 4 vCPUs (Intel Xeon).", "r²SCAN relaxation (4 atoms, 2,574 k-points, 6 steps): 18 s on 16 vCPUs (Intel Xeon).", "r²SCAN single point with band energies (4 atoms, 540 k-points, bands at 438 k-points): 22 s on 4 vCPUs (Intel Xeon).", "Together these used 16 vCPU-minutes."]}}